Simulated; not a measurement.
{"formula": "Y2Ag2Au", "space_group": "I4/mmm", "property": "Bader charges", "method": {"name": "r²SCAN, with Bader's analysis of the density", "program": "our DFT code", "known_error": "In our tests on over 100 crystals, our DFT code's and VASP's mean charges of an element differed by 0.01 e in the median, and by about 0.3 e at most, in perchlorates, where our DFT code's match a calculation with all the electrons."}, "notes": ["A Bader charge is not an oxidation state: in a salt it's usually smaller, and in an alloy it also counts how the atoms share the space.", "Our own script averages the atoms' charges, and gives any maximum of the density on a bond between two like atoms of a non-metal or metalloid to those atoms.", "Electrons between the atoms, as in an electride, count as an atom's unless the density has a maximum there.", "The values leave out spin–orbit coupling."], "structure": {"cell": {"a": 3.642, "c": 16.557}, "sites": [["Y", "4e", 0, 0, 0.3951], ["Ag", "4e", 0, 0, 0.2092], ["Au", "2a", 0, 0, 0]], "relaxed_in": "r²SCAN", "starting_structure": "a calculated one from the Alexandria database"}, "values": {"mean_charges_e": {"Y": 1.7, "Ag": -0.78, "Au": -1.84}, "mean_basin_volumes_Å3": {"Y": 15.8, "Ag": 23.5, "Au": 31.1}}, "ground_state": {"method": "r²SCAN", "program": "our DFT code", "energy_above_hull_meV_per_atom": 35, "magnetic_order": "none"}, "run_times": {"this_property": ["Our DFT code, r²SCAN single point with Bader charges (5 atoms, 800 k-points): 12 s on 4 vCPUs (AMD EPYC)."]}}